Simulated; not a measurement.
{"material": "amorphous Al₂Mg₂O₅ on monolayer MoTe₂", "family": "amorphous insulators on monolayer channels", "design": {"channel": "MoTe2", "host": "Al", "guest": "Mg", "share": 0.5, "nitrogen": 0}, "what": "one periodic stack of amorphous Al₂Mg₂O₅ and monolayer MoTe₂, with two interfaces", "formula": "Al38Mg38Mo12H8O99Te24", "method": "A stack is periodic, with one perfect trigonal prismatic sheet of 12 formula units between the two faces of a film of the insulator. The film was melted and quenched alone by the learned potential PET-MAD, with every mass set to 25 u, and four hydrogens on each face, which extra anions balance (two H₂O in an oxide). Restraints kept it within 21 Å, the anions apart, and each hydrogen on an anion near its face. That potential, with D3's dispersion, laid the sheet on the film and set the stack's height. Then r²SCAN+rVV10 relaxed its atoms for up to about eight steps at Γ, and r²SCAN at one other k-point lined up the sheet and the film's middle by the potentials at their atoms. The insulator's edges are medians over 6 cells of the glass alone, which PET-MAD quenched and r²SCAN relaxed. They are from PBE0 with 1/ε∞ of exact exchange, in one snapshot of PET-MAD's zero-point and 300 K vibrations. The sheet is cut from the 2H crystal, as r²SCAN+rVV10 relaxes that. Its edges are the free sheet's in HSE06, each moved as spin–orbit coupling moves r²SCAN's. The code is our DFT code, but for the crystal, the spin–orbit shifts and the glass's ε∞, which are VASP's.", "check_against_measurements": {"summary": "This method failed its check, against 20 barriers for holes by photoemission on MoS₂ and WS₂ of one or more layers. A change of insulator was 1.31 eV off (root mean square), where 0.5 was allowed and predicting no change gives 1.28. The values were 1.0 eV off, and the worst, one each of TiO₂ and ZnO, 2.5 eV. Three changes of channel on silica were 0.95 eV off, against 0.57. Six conduction edges by internal photoemission were from 0.4 eV too low to 1.4 eV too high. These figures are from before hydrogen was tethered to the anions in the melt. The channel's gap, which the barrier for electrons subtracts, is unchecked, as are the density, the permittivity and the bonds.", "properties": {}}, "caveats": ["The barriers rest on the dipoles of the film's faces, which the potential and the assumed amount of hydrogen set, and the standard errors leave that out. The potential feels no long-range field, and nothing keeps a film unpolarised. So a stack's barriers are for the film's middle, between faces whose own can differ by 2 eV. An insulator that is grown on a sheet may meet it quite differently, and its screening of the sheet's gap isn't included.", "A stack has a gap if r²SCAN gives it over 0.3 eV at its one k-point. The others are averaged in, and the mean is unsound if they are the majority.", "By our own rule, a cell is partly crystallised if its cations' strongest Bragg peak is over half a perfect crystal's. Glassy ones have 0.15 to 0.4 of it, and some lie between.", "The hybrid's gaps of these glasses can miss those of real films by about 2 eV either way. Silica's is 9.9 eV against a measured 8.9 (Afanas'ev and Stesmans, 2000).", "The quick quench leaves defects in some films, such as molecules of water, or silicon with under four anions."], "this_stack": {"electron_barrier_ev": 1.876, "hole_barrier_ev": 3.344, "r2scan_gap_at_one_k_point_ev": 1.524}, "mean_of_all_stacks": {"electron_barrier_ev": 2.152, "hole_barrier_ev": 3.067, "percent_with_a_gap": 100.0}, "partly_crystallised": false, "strongest_bragg_peak_of_the_cations": 0.232, "closest_pair_across_without_hydrogen": {"atoms": "Te–O", "angstrom": 3.06}, "hydrogens_on_no_anion": 0, "oxygens_with_two_or_more_hydrogens": 1, "quench_ps": 14.7, "structure_from_learned_potential": {"lattice_angstrom": [[12.271, 0.0, 0.0], [-6.135, 10.627, 0.0], [0.0, 0.0, 25.368]], "sites_fractional": [["Mo", 0.1903, 0.7031, 0.0643], ["Te", 0.8564, 0.3713, 0.9952], ["Te", 0.8586, 0.3728, 0.1345], ["Mo", 0.3565, 0.0363, 0.0656], ["Te", 0.0246, 0.7046, 0.9926], ["Te", 0.0241, 0.7074, 0.1334], ["Mo", 0.1913, 0.2037, 0.0637], ["Te", 0.8551, 0.8698, 0.9932], ["Te", 0.858, 0.8711, 0.1354], ["Mo", 0.3575, 0.5378, 0.0639], ["Te", 0.0234, 0.2031, 0.9936], ["Te", 0.0245, 0.2037, 0.1349], ["Mo", 0.5233, 0.8698, 0.0657], ["Te", 0.1908, 0.5366, 0.9931], ["Te", 0.1911, 0.5374, 0.1354], ["Mo", 0.5259, 0.3699, 0.0646], ["Te", 0.1923, 0.0375, 0.993], ["Te", 0.1894, 0.0376, 0.1356], ["Mo", 0.6903, 0.7042, 0.0653], ["Te", 0.3592, 0.3705, 0.9932], ["Te", 0.3593, 0.3712, 0.1335], ["Mo", 0.8568, 0.0366, 0.0647], ["Te", 0.5248, 0.7049, 0.9939], ["Te", 0.5228, 0.7027, 0.1358], ["Mo", 0.6897, 0.2029, 0.0656], ["Te", 0.3578, 0.8702, 0.9949], ["Te", 0.3554, 0.8689, 0.1362], ["Mo", 0.857, 0.5395, 0.0643], ["Te", 0.5226, 0.2005, 0.9947], ["Te", 0.5238, 0.2028, 0.1364], ["Mo", 0.0239, 0.8728, 0.0632], ["Te", 0.6903, 0.539, 0.9942], ["Te", 0.6907, 0.537, 0.136], ["Mo", 0.0252, 0.3712, 0.0645], ["Te", 0.6888, 0.0361, 0.9947], ["Te", 0.6907, 0.0366, 0.1362], ["Mg", 0.1648, 0.5029, 0.4975], ["O", 0.9527, 0.1184, 0.2953], ["O", 0.4031, 0.4061, 0.8208], ["O", 0.9049, 0.9203, 0.3681], ["O", 0.3385, 0.097, 0.5037], ["Mg", 0.8339, 0.9638, 0.645], ["O", 0.7775, 0.246, 0.4582], ["Al", 0.0478, 0.6187, 0.5528], ["O", 0.2027, 0.8881, 0.7846], ["O", 0.0448, 0.8255, 0.694], ["O", 0.9191, 0.6964, 0.428], ["O", 0.9445, 0.1041, 0.4581], ["O", 0.5936, 0.148, 0.6949], ["O", 0.6408, 0.7544, 0.3818], ["O", 0.2656, 0.267, 0.4532], ["Al", 0.6689, 0.4867, 0.7309], ["O", 0.3647, 0.2993, 0.3491], ["Al", 0.9237, 0.3897, 0.4576], ["Mg", 0.7843, 0.0857, 0.4657], ["O", 0.84, 0.8239, 0.4961], ["O", 0.0577, 0.6527, 0.247], ["O", 0.722, 0.1985, 0.2492], ["Al", 0.7925, 0.7004, 0.8219], ["O", 0.4067, 0.8919, 0.5436], ["O", 0.416, 0.3517, 0.5418], ["O", 0.6313, 0.5156, 0.3827], ["Al", 0.2009, 0.9254, 0.5058], ["Mg", 0.584, 0.2054, 0.2838], ["O", 0.6158, 0.9419, 0.7375], ["O", 0.6899, 0.4241, 0.6138], ["O", 0.5038, 0.6421, 0.7715], ["Mg", 0.0532, 0.9069, 0.3686], ["O", 0.1593, 0.5979, 0.3594], ["O", 0.961, 0.9299, 0.6019], ["O", 0.9373, 0.703, 0.8198], ["Al", 0.6561, 0.0432, 0.6823], ["O", 0.0937, 0.9546, 0.4664], ["Mg", 0.4442, 0.5533, 0.7007], ["Al", 0.8249, 0.3909, 0.3481], ["O", 0.3473, 0.7685, 0.779], ["O", 0.0328, 0.0761, 0.7781], ["Mg", 0.9373, 0.0975, 0.3811], ["O", 0.7056, 0.458, 0.5059], ["O", 0.9017, 0.3105, 0.3335], ["Al", 0.5824, 0.7074, 0.606], ["Mg", 0.4046, 0.3056, 0.2738], ["O", 0.4181, 0.1714, 0.7414], ["O", 0.1948, 0.9579, 0.5791], ["O", 0.1947, 0.632, 0.5709], ["Mg", 0.59, 0.9723, 0.5593], ["Al", 0.2815, 0.3431, 0.3905], ["O", 0.4996, 0.0434, 0.7983], ["Mg", 0.6876, 0.8074, 0.4622], ["Al", 0.6956, 0.5331, 0.3155], ["O", 0.229, 0.5152, 0.7852], ["Al", 0.1237, 0.0462, 0.5978], ["O", 0.1532, 0.1678, 0.5544], ["Al", 0.867, 0.9809, 0.7809], ["Al", 0.5702, 0.1967, 0.7643], ["O", 0.2273, 0.3019, 0.7368], ["O", 0.7218, 0.9149, 0.2978], ["O", 0.8437, 0.3353, 0.6459], ["O", 0.7155, 0.2068, 0.7903], ["O", 0.6254, 0.3668, 0.7808], ["O", 0.8288, 0.6842, 0.5819], ["Mg", 0.6142, 0.9016, 0.3558], ["O", 0.0594, 0.7601, 0.5232], ["Al", 0.4219, 0.9466, 0.348], ["Mg", 0.072, 0.4009, 0.3626], ["Al", 0.8454, 0.4779, 0.6436], ["Al", 0.3455, 0.73, 0.5439], ["Mg", 0.7879, 0.1178, 0.2992], ["O", 0.661, 0.3734, 0.8826], ["O", 0.5793, 0.0493, 0.3301], ["Mg", 0.3929, 0.3121, 0.7559], ["O", 0.3773, 0.5159, 0.3943], ["O", 0.7746, 0.8364, 0.8133], ["Mg", 0.4741, 0.8044, 0.6892], ["Al", 0.1842, 0.8334, 0.7185], ["O", 0.7184, 0.8491, 0.5895], ["Al", 0.0867, 0.462, 0.8251], ["O", 0.1327, 0.1102, 0.6618], ["O", 0.6014, 0.147, 0.5564], ["O", 0.1551, 0.0324, 0.315], ["O", 0.4091, 0.1495, 0.2657], ["O", 0.9318, 0.4135, 0.808], ["O", 0.5746, 0.7151, 0.6735], ["O", 0.3727, 0.0577, 0.37], ["O", 0.8101, 0.0755, 0.8042], ["Mg", 0.766, 0.3766, 0.8265], ["O", 0.1434, 0.608, 0.8564], ["Mg", 0.3154, 0.6456, 0.3998], ["Mg", 0.6485, 0.2438, 0.6209], ["Al", 0.8811, 0.2457, 0.7999], ["Al", 0.7703, 0.8217, 0.3317], ["Mg", 0.4881, 0.3709, 0.6244], ["O", 0.4359, 0.8285, 0.3824], ["Mg", 0.595, 0.7435, 0.8487], ["Al", 0.3812, 0.5353, 0.8123], ["O", 0.4451, 0.6827, 0.5744], ["Al", 0.6633, 0.145, 0.3921], ["O", 0.3228, 0.6752, 0.4777], ["O", 0.9875, 0.4878, 0.5134], ["Al", 0.3989, 0.0701, 0.4392], ["O", 0.5824, 0.3945, 0.2875], ["Mg", 0.4482, 0.5463, 0.526], ["O", 0.6638, 0.2781, 0.3606], ["Al", 0.3088, 0.7061, 0.85], ["Mg", 0.135, 0.1785, 0.3033], ["O", 0.9691, 0.26, 0.7384], ["O", 0.5609, 0.9375, 0.6353], ["Al", 0.0881, 0.2395, 0.7749], ["Al", 0.5447, 0.5935, 0.4044], ["O", 0.3172, 0.6176, 0.6839], ["O", 0.6629, 0.6243, 0.8637], ["Mg", 0.2268, 0.5149, 0.6167], ["O", 0.6356, 0.9252, 0.4899], ["O", 0.7554, 0.0692, 0.3868], ["O", 0.881, 0.4698, 0.4102], ["Mg", 0.1089, 0.7547, 0.8434], ["O", 0.4988, 0.2566, 0.4456], ["Mg", 0.6429, 0.2635, 0.4945], ["O", 0.52, 0.4393, 0.7014], ["Mg", 0.0276, 0.6412, 0.3927], ["Mg", 0.1785, 0.7234, 0.3045], ["O", 0.4443, 0.1808, 0.6269], ["Al", 0.9644, 0.8018, 0.4772], ["Mg", 0.4093, 0.054, 0.5686], ["O", 0.2545, 0.4491, 0.5447], ["Al", 0.1828, 0.2718, 0.6703], ["Mg", 0.0048, 0.7794, 0.6155], ["O", 0.9769, 0.6034, 0.6144], ["O", 0.2491, 0.2941, 0.2512], ["Al", 0.6416, 0.0249, 0.7986], ["O", 0.3174, 0.367, 0.6325], ["Mg", 0.5235, 0.3198, 0.3717], ["O", 0.054, 0.3021, 0.8316], ["Al", 0.2415, 0.6337, 0.7397], ["O", 0.5413, 0.0666, 0.4394], ["Al", 0.9302, 0.268, 0.6706], ["Al", 0.384, 0.2559, 0.4866], ["Mg", 0.9371, 0.6851, 0.2863], ["O", 0.5702, 0.6247, 0.4715], ["O", 0.4023, 0.6402, 0.8652], ["O", 0.8144, 0.5113, 0.7063], ["O", 0.83, 0.5154, 0.3133], ["O", 0.0668, 0.4049, 0.4389], ["O", 0.3103, 0.8455, 0.8675], ["Al", 0.7025, 0.5347, 0.5635], ["Al", 0.3508, 0.9125, 0.8038], ["O", 0.2911, 0.9042, 0.4556], ["O", 0.7408, 0.6399, 0.7566], ["O", 0.1197, 0.6668, 0.7286], ["Mg", 0.0388, 0.9776, 0.7155], ["O", 0.8499, 0.9153, 0.716], ["Al", 0.2678, 0.3231, 0.5649], ["Al", 0.832, 0.8216, 0.563], ["O", 0.3118, 0.8955, 0.2971], ["O", 0.0631, 0.7676, 0.3395], ["Al", 0.2948, 0.0344, 0.3053], ["Mg", 0.4492, 0.8813, 0.4615], ["O", 0.8131, 0.1082, 0.6593], ["O", 0.8372, 0.2318, 0.8826], ["O", 0.1293, 0.2763, 0.3639], ["O", 0.5938, 0.9117, 0.8529], ["O", 0.7768, 0.6953, 0.2989], ["O", 0.5784, 0.5657, 0.5843], ["Mg", 0.679, 0.7582, 0.737], ["Mg", 0.0976, 0.1227, 0.4784], ["Mg", 0.7663, 0.5373, 0.4374], ["Mg", 0.5639, 0.4452, 0.8531], ["O", 0.0867, 0.3318, 0.6457], ["O", 0.3278, 0.9293, 0.6877], ["Mg", 0.9419, 0.6622, 0.7419], ["Al", 0.4208, 0.0928, 0.6842], ["H", 0.9087, 0.032, 0.2833], ["H", 0.0273, 0.5709, 0.232], ["H", 0.7882, 0.2717, 0.2323], ["H", 0.2168, 0.308, 0.2192], ["H", 0.6817, 0.3762, 0.9192], ["H", 0.7756, 0.1492, 0.8958], ["H", 0.9158, 0.2474, 0.8985], ["H", 0.5302, 0.9112, 0.8755]]}, "structure_after_r2scan": {"lattice_angstrom": [[12.271, 0.0, 0.0], [-6.135, 10.627, 0.0], [0.0, 0.0, 25.368]], "sites_fractional": [["Mo", 0.2496, 0.7544, 0.0665], ["Te", 0.9137, 0.4202, 0.9965], ["Te", 0.9157, 0.4198, 0.1374], ["Mo", 0.4129, 0.0841, 0.0678], ["Te", 0.0825, 0.7536, 0.9951], ["Te", 0.0839, 0.7595, 0.1363], ["Mo", 0.2496, 0.2534, 0.0654], ["Te", 0.913, 0.9186, 0.9941], ["Te", 0.9161, 0.9204, 0.1373], ["Mo", 0.4158, 0.5859, 0.066], ["Te", 0.0813, 0.2533, 0.995], ["Te", 0.0811, 0.2522, 0.1358], ["Mo", 0.5795, 0.9173, 0.0678], ["Te", 0.249, 0.5873, 0.9956], ["Te", 0.2488, 0.5864, 0.1372], ["Mo", 0.5831, 0.4197, 0.0669], ["Te", 0.2507, 0.0874, 0.9946], ["Te", 0.2459, 0.0867, 0.1376], ["Mo", 0.7488, 0.7536, 0.0667], ["Te", 0.4181, 0.4204, 0.9948], ["Te", 0.4156, 0.4191, 0.1367], ["Mo", 0.9144, 0.0844, 0.0656], ["Te", 0.5819, 0.7532, 0.9957], ["Te", 0.581, 0.7509, 0.1382], ["Mo", 0.7479, 0.2515, 0.0677], ["Te", 0.416, 0.9203, 0.9962], ["Te", 0.414, 0.9187, 0.1395], ["Mo", 0.9168, 0.5883, 0.0672], ["Te", 0.5799, 0.2492, 0.9975], ["Te", 0.5808, 0.2519, 0.1383], ["Mo", 0.0815, 0.9225, 0.0646], ["Te", 0.7504, 0.5874, 0.9968], ["Te", 0.7498, 0.5872, 0.1382], ["Mo", 0.0818, 0.4205, 0.066], ["Te", 0.7446, 0.083, 0.9974], ["Te", 0.7491, 0.0837, 0.1379], ["Mg", 0.1528, 0.4923, 0.4971], ["O", 0.9382, 0.1057, 0.2938], ["O", 0.3949, 0.3997, 0.821], ["O", 0.8901, 0.9062, 0.3663], ["O", 0.3268, 0.085, 0.5031], ["Mg", 0.8184, 0.9512, 0.6445], ["O", 0.766, 0.2346, 0.458], ["Al", 0.0348, 0.6072, 0.5528], ["O", 0.192, 0.8784, 0.786], ["O", 0.0321, 0.8148, 0.6952], ["O", 0.909, 0.6867, 0.4264], ["O", 0.932, 0.0922, 0.4558], ["O", 0.5815, 0.138, 0.6952], ["O", 0.6275, 0.7419, 0.3802], ["O", 0.2526, 0.2541, 0.4516], ["Al", 0.6561, 0.4764, 0.7312], ["O", 0.3559, 0.2892, 0.3485], ["Al", 0.9117, 0.3787, 0.4573], ["Mg", 0.7717, 0.074, 0.4642], ["O", 0.8276, 0.8096, 0.4958], ["O", 0.0403, 0.6315, 0.2438], ["O", 0.7131, 0.1948, 0.2483], ["Al", 0.7808, 0.693, 0.823], ["O", 0.3951, 0.8804, 0.5432], ["O", 0.4027, 0.3391, 0.5407], ["O", 0.6201, 0.5044, 0.382], ["Al", 0.1889, 0.9141, 0.5058], ["Mg", 0.5718, 0.1967, 0.2822], ["O", 0.6054, 0.934, 0.7382], ["O", 0.6782, 0.4136, 0.6135], ["O", 0.4914, 0.6341, 0.7712], ["Mg", 0.0375, 0.8922, 0.3646], ["O", 0.1466, 0.5864, 0.3576], ["O", 0.9493, 0.9183, 0.6021], ["O", 0.9253, 0.6937, 0.8206], ["Al", 0.6448, 0.034, 0.6825], ["O", 0.0816, 0.944, 0.4673], ["Mg", 0.4332, 0.5441, 0.7015], ["Al", 0.8126, 0.3783, 0.348], ["O", 0.3356, 0.7597, 0.781], ["O", 0.0206, 0.0669, 0.7779], ["Mg", 0.9226, 0.0827, 0.379], ["O", 0.6941, 0.4471, 0.5055], ["O", 0.8906, 0.2996, 0.3324], ["Al", 0.5702, 0.6949, 0.6055], ["Mg", 0.3936, 0.2931, 0.2733], ["O", 0.4062, 0.162, 0.7417], ["O", 0.1829, 0.947, 0.579], ["O", 0.1822, 0.6204, 0.57], ["Mg", 0.5783, 0.9629, 0.5587], ["Al", 0.2701, 0.3311, 0.3889], ["O", 0.4879, 0.0349, 0.7994], ["Mg", 0.6767, 0.7961, 0.4614], ["Al", 0.6831, 0.5202, 0.3147], ["O", 0.2198, 0.5078, 0.786], ["Al", 0.1116, 0.0352, 0.5975], ["O", 0.1394, 0.1559, 0.5538], ["Al", 0.8546, 0.9732, 0.7804], ["Al", 0.5583, 0.1871, 0.7645], ["O", 0.2157, 0.2929, 0.7365], ["O", 0.7093, 0.9023, 0.2956], ["O", 0.831, 0.3248, 0.6464], ["O", 0.704, 0.1992, 0.791], ["O", 0.6127, 0.3557, 0.7808], ["O", 0.8164, 0.6725, 0.5827], ["Mg", 0.6011, 0.8892, 0.3533], ["O", 0.0463, 0.748, 0.5229], ["Al", 0.4078, 0.9328, 0.3462], ["Mg", 0.0605, 0.3899, 0.3617], ["Al", 0.8333, 0.4676, 0.6438], ["Al", 0.3336, 0.7186, 0.5437], ["Mg", 0.777, 0.1111, 0.2979], ["O", 0.6731, 0.3951, 0.8828], ["O", 0.5651, 0.0366, 0.3282], ["Mg", 0.3811, 0.3026, 0.7566], ["O", 0.3654, 0.5044, 0.3934], ["O", 0.7628, 0.8287, 0.8128], ["Mg", 0.4656, 0.794, 0.6884], ["Al", 0.1725, 0.8246, 0.7197], ["O", 0.7059, 0.836, 0.5886], ["Al", 0.0762, 0.4545, 0.8243], ["O", 0.122, 0.1, 0.6617], ["O", 0.5887, 0.1363, 0.5561], ["O", 0.1425, 0.0216, 0.3128], ["O", 0.3964, 0.1369, 0.2644], ["O", 0.9232, 0.4077, 0.8046], ["O", 0.5648, 0.7043, 0.6733], ["O", 0.3579, 0.0427, 0.3689], ["O", 0.7992, 0.0683, 0.8048], ["Mg", 0.759, 0.3734, 0.8248], ["O", 0.1314, 0.5978, 0.8575], ["Mg", 0.3025, 0.6339, 0.3987], ["Mg", 0.636, 0.2336, 0.6205], ["Al", 0.87, 0.2383, 0.7994], ["Al", 0.756, 0.8078, 0.3296], ["Mg", 0.476, 0.361, 0.6239], ["O", 0.4231, 0.8158, 0.3809], ["Mg", 0.5857, 0.74, 0.8511], ["Al", 0.3722, 0.5286, 0.8133], ["O", 0.4313, 0.6696, 0.5751], ["Al", 0.6476, 0.1303, 0.3904], ["O", 0.3124, 0.6642, 0.4772], ["O", 0.9741, 0.4756, 0.5136], ["Al", 0.3852, 0.0564, 0.4382], ["O", 0.5716, 0.3806, 0.2868], ["Mg", 0.4363, 0.5341, 0.525], ["O", 0.6518, 0.2653, 0.3602], ["Al", 0.2971, 0.6966, 0.852], ["Mg", 0.1206, 0.1665, 0.2993], ["O", 0.9569, 0.249, 0.7378], ["O", 0.5508, 0.9281, 0.6353], ["Al", 0.0763, 0.2304, 0.7746], ["Al", 0.5328, 0.5819, 0.4034], ["O", 0.3069, 0.609, 0.6843], ["O", 0.6521, 0.6219, 0.8658], ["Mg", 0.2169, 0.5051, 0.6162], ["O", 0.6239, 0.9134, 0.4894], ["O", 0.7417, 0.0569, 0.3851], ["O", 0.8689, 0.4582, 0.4098], ["Mg", 0.097, 0.7448, 0.8446], ["O", 0.4861, 0.2438, 0.4447], ["Mg", 0.6312, 0.2525, 0.494], ["O", 0.5077, 0.4294, 0.7014], ["Mg", 0.0138, 0.6289, 0.39], ["Mg", 0.1641, 0.7096, 0.3014], ["O", 0.4335, 0.1717, 0.627], ["Al", 0.9535, 0.7905, 0.4762], ["Mg", 0.3966, 0.0427, 0.5688], ["O", 0.2426, 0.4379, 0.5437], ["Al", 0.1712, 0.2617, 0.6698], ["Mg", 0.9937, 0.7688, 0.6162], ["O", 0.9663, 0.5929, 0.615], ["O", 0.239, 0.2767, 0.2452], ["Al", 0.6307, 0.0171, 0.7996], ["O", 0.305, 0.356, 0.6316], ["Mg", 0.5131, 0.3085, 0.3714], ["O", 0.0426, 0.2944, 0.8309], ["Al", 0.233, 0.6266, 0.7404], ["O", 0.5276, 0.0529, 0.4381], ["Al", 0.9187, 0.2578, 0.67], ["Al", 0.371, 0.2433, 0.4854], ["Mg", 0.9219, 0.6692, 0.2831], ["O", 0.5591, 0.6129, 0.4705], ["O", 0.3934, 0.6332, 0.8661], ["O", 0.802, 0.503, 0.7062], ["O", 0.8177, 0.5025, 0.3132], ["O", 0.0554, 0.3954, 0.438], ["O", 0.3003, 0.8365, 0.8698], ["Al", 0.6909, 0.5238, 0.5631], ["Al", 0.3397, 0.9033, 0.806], ["O", 0.2774, 0.8914, 0.4551], ["O", 0.7251, 0.6273, 0.7588], ["O", 0.1099, 0.6583, 0.7299], ["Mg", 0.0259, 0.9679, 0.7153], ["O", 0.8375, 0.9055, 0.7157], ["Al", 0.2548, 0.3112, 0.5639], ["Al", 0.8209, 0.8096, 0.5628], ["O", 0.298, 0.8824, 0.2951], ["O", 0.0483, 0.7534, 0.3358], ["Al", 0.2818, 0.0218, 0.3039], ["Mg", 0.4361, 0.8687, 0.4606], ["O", 0.8013, 0.0978, 0.6589], ["O", 0.8337, 0.2349, 0.8817], ["O", 0.1204, 0.2678, 0.3602], ["O", 0.5841, 0.907, 0.8548], ["O", 0.7618, 0.6811, 0.2968], ["O", 0.5656, 0.5531, 0.5841], ["Mg", 0.6672, 0.7478, 0.738], ["Mg", 0.0846, 0.1104, 0.4773], ["Mg", 0.7554, 0.5279, 0.4373], ["Mg", 0.5561, 0.4438, 0.8538], ["O", 0.0753, 0.322, 0.6453], ["O", 0.3142, 0.9206, 0.6878], ["Mg", 0.9314, 0.6508, 0.7429], ["Al", 0.4085, 0.0836, 0.6844], ["H", 0.8905, 0.0186, 0.2823], ["H", 0.0046, 0.5437, 0.2355], ["H", 0.781, 0.2715, 0.2342], ["H", 0.2288, 0.3449, 0.233], ["H", 0.7145, 0.4373, 0.9148], ["H", 0.7718, 0.156, 0.8978], ["H", 0.9142, 0.2486, 0.8947], ["H", 0.5189, 0.9054, 0.8768]]}, "definitions": "The barrier for holes is the channel's valence edge less the insulator's, and that for electrons is the insulator's conduction edge less the channel's. By our own rule, the glass's valence edge passes over one filled level for every 20 anions, which in oxides usually puts it 0.2 to 0.7 eV under the highest, and with nitrogen can put it further. Its conduction edge passes over up to as many empty levels that are spread over fewer than ten atoms.", "run_times": ["r²SCAN and HSE06 on the channel in our DFT code, 2 runs (3 to 12 atoms): 17 to 235 s each on 16 vCPUs (AMD EPYC, Intel Xeon).", "melt, quench and vibrations of the glass with PET-MAD, 6 runs (126 atoms): 1,269 to 2,663 s each on 4 vCPUs (AMD EPYC, Intel Xeon).", "r²SCAN relaxation of the glass in our DFT code, 6 runs (126 atoms): 90 to 244 s each on 16 vCPUs (AMD EPYC, Intel Xeon).", "levels of the glass in our DFT code, once with HSE06 and twice with dielectric-dependent PBE0, 6 runs (126 atoms): 185 to 324 s each on 16 vCPUs (AMD EPYC).", "melt and quench of the film with PET-MAD, 16 runs (183 atoms): 3,259 to 4,164 s each on 4 vCPUs (AMD EPYC).", "relaxation of the sheet on the film with PET-MAD and D3, 16 runs (219 atoms): 639 to 955 s each on 4 vCPUs (AMD EPYC).", "r²SCAN+rVV10 relaxation of the stack in our DFT code, 16 runs (219 atoms): 109 to 239 s each on 16 vCPUs (AMD EPYC, Intel Xeon)."]}